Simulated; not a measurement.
{"formula": "Ba2HgCdPb2", "space_group": "P3m1", "property": "relaxed structure and formation energy", "method": {"name": "r²SCAN", "program": "our DFT code", "known_error": "On alloys and other crystals with few anions or none in our tests, it missed measured formation enthalpies by 0.05 eV per atom and volumes by 1.5% on average. Its competing phases and elements may have used any of our builds. Put on one zero, their energies agreed within 0.13 meV per atom in nine of ten, but about one magnetic run in fifty ended in another state."}, "notes": ["A learned potential took the relaxation's first steps, and DFT finished it. No distortion of lower symmetry was looked for, except any that an order of spins or orbitals brings, so the crystal may be unstable against one.", "The hull is built from a list of measured and predicted phases of these elements, in the same method. Most of those were relaxed by a learned potential and then loosely by DFT, which in a few left the potential's cell as it was.", "Without spin–orbit coupling, which lowers free atoms of Tl, Pb, Bi and Po, the cohesive energy is too high.", "The states at the Fermi level are averaged over about 0.1 eV.", "A label such as Ba1 counts that element's sites, in the structure's order.", "Our list of phases has no other structure of this formula, so none was compared."], "structure": {"cell": {"a": 5.158, "c": 8.892}, "sites": [["Ba", "1a", 0, 0, 0], ["Ba", "1a", 0, 0, 0.4955], ["Hg", "1b", "1/3", "2/3", 0.2142], ["Cd", "1c", "2/3", "1/3", 0.7153], ["Pb", "1b", "1/3", "2/3", 0.7816], ["Pb", "1c", "2/3", "1/3", 0.2842]], "relaxed_in": "r²SCAN", "before_relaxation": {"source": "a calculated one from the Open Quantum Materials Database", "space_group": "P3m1", "cell": {"a": 5.278, "c": 8.572}, "sites": [["Ba", "1a", 0, 0, 0], ["Ba", "1a", 0, 0, 0.4962], ["Hg", "1b", "1/3", "2/3", 0.2044], ["Cd", "1c", "2/3", "1/3", 0.7065], ["Pb", "1b", "1/3", "2/3", 0.784], ["Pb", "1c", "2/3", "1/3", 0.2874]]}}, "values": {"formation_energy_eV_per_atom": -0.629, "energy_above_hull_meV_per_atom": 5, "cohesive_energy_eV_per_atom": 2.5, "band_gap_eV": 0.0, "states_at_fermi_level_per_eV_per_atom": 0.08, "unenhanced_sommerfeld_coefficient_mJ_per_K2_per_mol_of_atoms": 0.19, "density_g_per_cm3": 8.12, "volume_Å3_per_atom": 34.14, "magnetic_order": "none", "formation_energy_with_spin_orbit_eV_per_atom": -0.662, "band_gap_with_spin_orbit_eV": 0.0, "states_at_fermi_level_with_spin_orbit_per_eV_per_atom": 0.08, "dimensions_of_bonding": 3, "is_polar": true, "nearest_neighbours_Å": {"Cd–Pb": 3.04, "Hg–Pb": 3.04, "Ba–Pb": 3.52, "Ba–Hg": 3.53}, "neighbours": {"Ba1": "3 Hg at 3.53 Å, 6 Pb (3 at 3.56 and 3 at 3.91 Å) and 3 Cd at 3.91 Å", "Ba2": "6 Pb (3 at 3.52 and 3 at 3.92 Å), 3 Cd at 3.56 Å and 3 Hg at 3.89 Å", "Hg": "3 Pb at 3.04 Å and 6 Ba (3 at 3.53 and 3 at 3.89 Å) [1 more Pb at 3.85 Å]", "Cd": "3 Pb at 3.04 Å and 6 Ba (3 at 3.56 and 3 at 3.91 Å) [1 more Pb at 3.83 Å]", "Pb1": "3 Cd at 3.04 Å, 6 Ba (3 at 3.56 and 3 at 3.92 Å) and 1 Hg at 3.85 Å", "Pb2": "3 Hg at 3.04 Å, 6 Ba (3 at 3.52 and 3 at 3.91 Å) and 1 Cd at 3.83 Å"}, "lowest_mixture_of_other_formulas": [{"formula": "BaCdPb", "space_group": "Pnma", "share_of_atoms": 0.5, "formation_energy_eV_per_atom": -0.619, "structure_is_from": "OQMD"}, {"formula": "BaHgPb", "space_group": "P6_3mc", "share_of_atoms": 0.5, "formation_energy_eV_per_atom": -0.648, "structure_is_by_analogy": true}], "energy_above_that_mixture_meV_per_atom": 5}, "notes_on_the_results": {"notes": ["The values with spin–orbit coupling rest on a further run, with no atom moved. All the others leave it out. In our tests on six compounds, our DFT code and VASP differed by 0.01 eV per atom on average in the coupling's effect on the formation energy. The coupling's change in the states at the Fermi level is only rough, above all near a band's edge, since its tetrahedra aren't corrected for the bands' curvature.", "The formation energy is relative to bcc Ba, solid Hg, hcp Cd and fcc Pb.", "No lower state came from starting with parallel spins.", "Its electrons could fill whole bands, but these overlap the next by at least 0.74 eV."]}, "run_times": {"relaxation_and_ground_state": ["The learned potential PET-MAD, first guess at the structure, which DFT may not use (6 atoms): 16 s on 4 vCPUs (AMD EPYC).", "Our DFT code, r²SCAN single point, 5 runs (6 atoms): from 15 s (196 k-points, light settings) to 35 s (450 k-points) on 4 vCPUs (Intel Xeon), summing to 2.0 min.", "Our DFT code, r²SCAN relaxation (6 atoms, 243 k-points, 6 steps): 49 s on 4 vCPUs (Intel Xeon).", "Our DFT code, r²SCAN single point with band energies (6 atoms, 288 k-points, bands at 173 k-points): 9 s on 16 vCPUs (AMD EPYC).", "Our DFT code, r²SCAN single point with density of states (6 atoms, 144 k-points, 1,152-point k-mesh for the density of states): 24 s on 4 vCPUs (Intel Xeon).", "Our DFT code, r²SCAN+SOC single point with density of states (6 atoms, 144 k-points, 1,152-point k-mesh for the density of states): 29 s on 16 vCPUs (Intel Xeon).", "Together these used 24 vCPU-minutes."]}}